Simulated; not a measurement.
{"formula": "Co3Ge7", "space_group": "Im-3m", "property": "optical response and colour of a metal", "method": {"name": "r²SCAN", "program": "dft", "known_error": "In our tests on 21 metals, its reflectance near 633 nm missed the measured one by 4 percentage points in the median, but by 19 to 28 in copper, TiN and AuAl₂, and in an earlier test by 38 in VN."}, "notes": ["The spectrum is that of independent particles, without local fields or spin–orbit coupling. The free electrons' damping isn't calculated, but taken as 0.1 eV. The transitions between bands are smeared by 0.1 eV, and their lifetimes, which would smooth peaks and dips, are left out.", "A reflectance is a flat surface's at normal incidence, and the colour is that of its mirror reflection in daylight. They and ε are means over polarisations. The film is free-standing and has that mean ε, and the sunlight is AM1.5G. The sphere is far smaller than the wavelength, and a value for a range is a mean over photon energy.", "The lowest plasmon is taken as the first energy at which ε₁ rises through zero with an ε₂ under 2, or under 5 if that zero is sharp. The strongest peak of energy loss can lie far higher. Over 8 eV ε₁ often grazes zero, so the plasmon can be many eV wide, and another zero could have counted. Its energy hasn't been tested against measurement.", "The remaining notes are on the crystal's structure and ground state.", "r²SCAN puts the magnetic metals Cr, Fe and Co too low in energy beside many of their compounds, so one that has been made can seem unstable, most of all where that element is among its competing phases."], "values": {"unscreened_plasma_energy_of_free_electrons_eV": 1.71, "lowest_plasmon_eV": 19.18, "interband_onset_eV": null, "reflectance_percent": {"450 nm": 55, "550 nm": 60, "633 nm": 57, "650 nm": 56}, "permittivity_at_633_nm": {"ε1": 20, "ε2": 32}, "interband_ε2": {"0.5 eV": 30, "0.75 eV": 30, "1 eV": 51, "1.25 eV": 34, "1.5 eV": 26, "2 eV": 32, "3 eV": 24, "5 eV": 16}, "colour_CIELAB": {"L*": 81, "a*": -3, "b*": 3, "C*": 4}, "sunlight_absorbed_by_an_opaque_piece_percent": 43, "daylight_through_a_10_nm_film_percent": 12, "absorption_of_a_small_sphere_in_water_um2_per_um3": {"400 to 700 nm": 7.8, "700 to 1350 nm": 3.0}, "mean_interband_ε2_from_800_to_2500_nm": 34}, "structure": {"cell": {"a": 8.319}, "sites": [["Co", "12e", 0.3444, 0, 0], ["Ge", "12d", 0.25, 0, 0.5], ["Ge", "16f", 0.1647, 0.1647, 0.1647]], "relaxed_in": "r²SCAN", "starting_structure": "a calculated one from the Alexandria database"}, "ground_state": {"method": "r²SCAN", "program": "dft", "energy_above_hull_meV_per_atom": 102, "magnetic_order": "none"}, "notes_on_the_results": {"notes": ["The mean ε₁ first rises through zero at 0.17 eV, but with an ε₂ of 67 that is too damped to count as a plasmon. The lowest zero that is sharp, or has little loss, is the plasmon at 19.18 eV.", "Up to 8 eV, the mean ε₂ of the transitions between bands has local peaks of 52 at 1.0 eV, 38 at 2.2 eV and 29 at 4.0 eV. It is already over 1 at 0.3 eV, the lowest energy that is looked at, so no onset is given. A clear window, in which it stays under 1 just above the plasmon, is looked for only where the plasmon lies under 5 eV.", "The absorption of a small sphere of it in water has no strong, clear peak between 0.5 and 5 eV, but rises to 28 μm² per μm³ by 5 eV. The sphere's plasmon needs ε₁ near −3.5 and a small ε₂."]}, "run_times": {"this_property": ["r²SCAN single point with independent-particle optics (20 atoms, 6×6×6 k-mesh, 269 bands, k·p interpolation between the k-points): 2.2 min on 4 vCPUs (AMD EPYC)."]}}